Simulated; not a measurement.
{"defect": "a vacancy of O", "place": "1.4 Å from the electrode's outer plane at interface 2", "stack": "amorphous Al₂O₃ between W(110) electrodes with 6.2 more O per nm²", "series": ["A vacancy of O, in a stack of amorphous Al₂O₃ between W(110) electrodes with 6.2 more O per nm², by its depth", "A vacancy of O at the interface, for amorphous Al₂O₃ between electrodes, by the electrode"], "model": "The clean cell has 259 atoms and an area of 114 Å², with sides of 10.4 and 11.0 Å. It repeats the electrode and the oxide with no vacuum, so it's a shorted capacitor with two interfaces, whose outer planes of metal are 19.1 Å apart. The electrode is 5 atomic planes of bcc W(110). It has r²SCAN's lattice. The oxide has 7 O atoms beyond its formula for each interface. So thin a glass lies partly in layers along the electrodes. The learned potential PET-MAD melted the oxide and cooled it over 19 ps to its bulk's density, with springs that kept the electrode whole and the layers from mixing. r²SCAN took the lowest of 3 such stacks, tried 14 local disturbances on it (none of the last round lowered it by over 0.06 eV), and relaxed its atoms and period. It is one model, and a real interface has many structures. A barrier comes from a straight line through the oxide's inner potentials, extended towards the metal, though in a glass they can bend. ", "method": "Plane-wave PAW DFT, with waves that fade out about a cutoff of 510 eV and end at 561, a shifted 2×2×1 k-mesh and 0.2 eV of Gaussian smearing, extrapolated to none. The meta-GGA r²SCAN relaxed all the atoms. The screened hybrid HSE06, the meta-GGA LAK and the GGA PBEsol are single points on its structures. Each functional's last run had a search for lower electronic states, and a free spin unless a note says otherwise. A hybrid gives the oxide the widest gap of these, and is the least suited to the metal. The learned potential PET-MAD relaxed 11 starts at this site. r²SCAN relaxed 2 of the resulting forms. Before r²SCAN's lowest form was chosen, another learned potential relaxed 64 distortions of the best so far, which gave no new form to try. The lattice is the clean stack's. Every formation energy includes r²SCAN's step to a 4×4×1 mesh, which is +0.03 eV. The oxide's band edges are its bulk's in the same functional, lined up by the potential at its inner atoms. A glass's lie in the tails of its bands. The cell is neutral, so any charge on the defect comes from the electrodes, whose Fermi level sets it. Every value is for this cell's 8.8 × 10¹³ defects per cm², with no correction to a lone defect. Inside the oxide that density favours smaller charges, lowers a positive defect's levels and raises a negative one's. No value has vibrations or temperature.", "known_errors": "Against 10 measured barriers for electrons, in stacks with stoichiometric interfaces, HSE06 was 1.34 eV off on average (42% of their size), mostly too low. That failed our check, as it did no better between like cases than predicting no change. Against 8 measured barriers for electrons, in stacks with oxidised interfaces, HSE06 was 0.80 eV off on average (25% of their size), mostly too low. That failed our check, as it did no better between like cases than predicting no change. A defect's shift of the barrier had the measured sign in 9 of 9 cases in HSE06, as a median over sites, though 7 of those medians were under 0.1 eV. No formation energy or size of a shift was checked. Where this model's barriers differ from a real gate's, a defect inside the oxide can take another charge there, and its energy differs by about its charge times that. In r²SCAN, doubling the cell's area (at one k-point) lowered the formation energies of charged defects inside the oxide by 0.07 to 0.21 eV in HfO₂ (four cases, averaging 3.5% of their mean size) and by 0.4 to 0.5 eV in SiO₂ (three, 23%). It moved two in amorphous Al₂O₃ by −0.1 and +0.7 eV, the second of which had rebuilt the small cell's glass, and two at an interface by up to 0.06 eV. A harder search, from other random starts, agreed within 0.02 eV in 22 of 23 sampled cases, and lowered one O vacancy in a glass by 1.4 eV (23%). Both used only PET-MAD. Further starts from another learned potential lowered 5 of 50 cases by over 0.1 eV, by a median of 0.4 eV (19%) and up to 4.8, and the method says whether this case had those. No search annealed, so a lower form can still be missed, above all in a glass.", "notes": ["In HSE06 and LAK the program warned that some Bader basins are unstable, as they can be in a metal, so those atoms' charges are less sure."], "conventions": "A formation energy exchanges atoms with O₂ molecules. Edges and peaks count from the Fermi level, and the near atoms' places from the defect, with z rising through the oxide from interface 1 to 2. The barrier runs from the Fermi level to the oxide's conduction edge. The bands' shift fades towards a far electrode because the two are shorted. The barrier's shift follows that of the bands back to the nearer interface, and a positive one raises the electrode's effective work function. A peak is one in the density of Kohn–Sham states on the oxide's atoms near the defect, between −5 and +2.8 eV, and isn't a charge transition level. An orbital of both spins that lay wholly on those atoms would count as two states. The energy of moving this site's O atom elsewhere is the vacancy's formation energy plus that of the O in its new place, in a separate cell with r²SCAN's structure, so the two don't interact. A negative scavenging energy means that the electrode's interior would take it. An O that is added at the interface often takes another's site and pushes that one along it or into the oxide, so its energy depends on this model's structure.", "the_site_in_the_clean_stack_in_r²SCAN": [{"atom": "O259", "bonds_angstrom": ["Al 1.96", "W 2.04", "W 2.15", "W 2.33"], "bader_charge": -1.35}], "formation_energy_eV": {"HSE06": 4.0, "LAK": 4.16, "r²SCAN": 4.24, "PBEsol": 4.09}, "scavenging_energies_eV": {"between the electrode's inner atoms": {"HSE06": 4.76, "LAK": 4.95, "r²SCAN": 4.62, "PBEsol": 4.25}}, "moving_its_O_to_the_nearer_interface_eV": {"HSE06": 0.11, "LAK": 0.19, "r²SCAN": 0.14, "PBEsol": 0.1}, "shift_of_that_barrier_eV": {"HSE06": -0.02, "LAK": -0.02, "r²SCAN": -0.03, "PBEsol": -0.02}, "agreement_of_the_functionals": {"formation_energy": "the same sign in all, with a spread of 0.24 eV, or 6% of its mean size", "shift_of_the_barrier": "within 0.02 eV of zero in some, with a spread of 0.01 eV"}, "relaxed_structure": {"r²SCAN": {"bonds_angstrom": {"Al213": {"O95": 1.83, "O211": 1.84, "O255": 1.88, "O155": 1.92, "W11": 3.22}, "W4": {"O211": 2.11, "O253": 2.28, "W11": 2.58, "W1": 2.67, "W24": 2.8, "W8": 2.81, "W19": 2.82, "W23": 3.17, "W7": 3.21, "W20": 3.26}, "W11": {"O138": 2.03, "W7": 2.58, "W4": 2.58, "W23": 2.67, "W26": 2.73, "W19": 3.02, "W8": 3.21, "W6": 3.21, "Al213": 3.22, "W30": 3.26}, "W8": {"O232": 2.21, "W15": 2.58, "W28": 2.68, "W23": 2.69, "W12": 2.71, "W4": 2.81, "W27": 3.03, "W24": 3.2, "W11": 3.21}}, "distances_across_the_vacancy_angstrom": {"W4–W11": {"now": 2.58, "clean": 2.7}, "W4–W8": {"now": 2.81, "clean": 2.9}, "Al213–W4": {"now": 2.9, "clean": 3.0}, "W11–W8": {"now": 3.21, "clean": 3.16}, "Al213–W11": {"now": 3.22, "clean": 3.34}, "Al213–W8": {"now": 4.33, "clean": 4.23}}, "largest_move_of_a_host_atom_angstrom": {"within 5 Å": 0.17, "beyond": 0.05}, "near_atoms_angstrom": {"W4": [-1.05, 1.0, 1.27], "Al213": [0.11, 1.42, -1.36], "W11": [1.48, 0.51, 1.41], "W8": [-0.75, -1.79, 1.42], "O155": [-1.1, 0.24, -2.27], "O211": [-1.16, 2.32, -0.38], "O138": [2.63, -0.52, 0.09], "O95": [1.62, 0.68, -2.08], "O253": [-2.88, 0.38, 0.07], "W15": [1.77, -2.29, 1.18], "Al204": [2.43, -0.93, -1.79], "Al130": [-2.78, 0.11, -1.7], "O83": [-0.62, -2.39, -2.2], "O232": [-2.44, -2.29, 0.09], "O254": [2.03, -2.59, -0.98], "Al217": [-0.26, -1.0, -3.4], "W23": [0.4, -0.64, 3.57], "W7": [1.38, 3.09, 1.46], "O255": [0.71, 2.93, -2.31], "W1": [-1.43, 3.65, 1.27], "W19": [0.13, 2.11, 3.59], "W24": [-2.27, 0.02, 3.58], "W12": [-0.56, -4.49, 1.34], "W26": [2.82, 1.39, 3.63], "W30": [3.05, -1.32, 3.6], "W28": [-2.02, -2.71, 3.59], "W6": [4.02, 2.47, 1.54], "W27": [0.64, -3.37, 3.6], "W20": [-2.48, 2.75, 3.62]}}}, "electrons": {"HSE06": {"oxide_edges_nearest_the_defect_in_the_clean_stack_eV": {"valence": -3.89}, "those_edges_as_the_layer_of_defects_shifts_them_eV": {"valence": -3.9, "conduction": 1.53}, "peaks_that_it_adds_in_that_gap": "none found", "bader_electrons_gained_by_the_electrode": 1.13, "bader_charges": {"Al213": 2.45, "W4": 0.32, "W11": 0.21, "W8": 0.17}, "their_changes_from_the_clean_stack": {"Al213": -0.12, "W4": -0.52, "W11": -0.35, "W8": -0.15}, "spin_on_the_near_atoms_muB": 0.0, "shift_of_the_oxide's_bands_eV_by_distance_from_that_interface": {"4 Å": -0.01, "7 Å": -0.01, "10 Å": -0.01, "13 Å": 0.0, "15 Å": 0.0}}, "LAK": {"oxide_edges_nearest_the_defect_in_the_clean_stack_eV": {"valence": -3.23}, "those_edges_as_the_layer_of_defects_shifts_them_eV": {"valence": -3.24}, "peaks_that_it_adds_in_that_gap": "none found", "bader_electrons_gained_by_the_electrode": 1.17, "bader_charges": {"Al213": 2.47, "W4": 0.28, "W11": 0.23, "W8": 0.17}, "their_changes_from_the_clean_stack": {"Al213": -0.12, "W4": -0.56, "W11": -0.33, "W8": -0.12}, "spin_on_the_near_atoms_muB": 0.0, "shift_of_the_oxide's_bands_eV_by_distance_from_that_interface": {"4 Å": -0.01, "7 Å": -0.01, "10 Å": -0.01, "13 Å": 0.0, "15 Å": 0.0}}, "r²SCAN": {"oxide_edges_nearest_the_defect_in_the_clean_stack_eV": {"valence": -3.13}, "those_edges_as_the_layer_of_defects_shifts_them_eV": {"valence": -3.14, "conduction": 1.23}, "peaks_that_it_adds_in_that_gap": "none found", "bader_electrons_gained_by_the_electrode": 1.12, "bader_charges": {"Al213": 2.45, "W4": 0.31, "W11": 0.21, "W8": 0.16}, "their_changes_from_the_clean_stack": {"Al213": -0.13, "W4": -0.51, "W11": -0.34, "W8": -0.15}, "spin_on_the_near_atoms_muB": 0.0, "shift_of_the_oxide's_bands_eV_by_distance_from_that_interface": {"4 Å": -0.02, "7 Å": -0.01, "10 Å": -0.01, "13 Å": -0.01, "15 Å": 0.0}}, "PBEsol": {"oxide_edges_nearest_the_defect_in_the_clean_stack_eV": {"valence": -2.82}, "those_edges_as_the_layer_of_defects_shifts_them_eV": {"valence": -2.83}, "peaks_that_it_adds_in_that_gap": "none found", "bader_electrons_gained_by_the_electrode": 1.02, "bader_charges": {"Al213": 2.37, "W4": 0.33, "W11": 0.2, "W8": 0.16}, "their_changes_from_the_clean_stack": {"Al213": -0.16, "W4": -0.47, "W11": -0.33, "W8": -0.16}, "spin_on_the_near_atoms_muB": 0.0, "shift_of_the_oxide's_bands_eV_by_distance_from_that_interface": {"4 Å": -0.01, "7 Å": -0.01, "10 Å": -0.01, "13 Å": 0.0, "15 Å": 0.0}}}, "run_times": ["search of the defect's forms with the learned potential PET-MAD, 3 runs (258 to 260 atoms): 143 to 701 s each on 16 vCPUs (AMD EPYC).", "relaxation with r²SCAN, 19 runs (258 to 260 atoms): 66 to 421 s each on 16 vCPUs (AMD EPYC, Intel Xeon).", "single point with r²SCAN, 8 runs (258 to 260 atoms): 133 to 1,264 s each on 32 vCPUs (AMD EPYC, Intel Xeon).", "relaxations with a learned potential, and not DFT, 3 runs (258 to 260 atoms): 9 to 14 s each on one shared H100.", "single point with HSE06, 4 runs (258 to 260 atoms): 115 to 151 s each on one H200.", "single point with LAK, 4 runs (258 to 260 atoms): 511 to 965 s each on 32 vCPUs (AMD EPYC, Intel Xeon).", "single point with PBEsol, 4 runs (258 to 260 atoms): 203 to 451 s each on 32 vCPUs (AMD EPYC, Intel Xeon).", "survey of an interstitial's places with the learned potential PET-MAD, 2 runs (260 atoms): 118 to 129 s each on 16 vCPUs (AMD EPYC, Intel Xeon)."]}